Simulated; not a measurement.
{"formula": "SrAu2F8", "space_group": "I422", "property": "second-order optical susceptibility", "method": {"name": "the symmetry of the structure as r²SCAN relaxed it, within 0.03 Å", "program": "dft", "known_error": "It is exact for that structure, but the relaxation can lose a weak distortion, and can't find one that the starting structure's symmetry forbids."}, "notes": ["It is zero at low frequency, since the point group allows only d₁₄ = −d₂₅, which Kleinman's symmetry forbids there. At higher frequencies d₁₄ needn't be zero.", "The values leave out spin–orbit coupling.", "The remaining notes are on the crystal's structure and ground state.", "In our tests on compounds of Rh, Ir, Pd, Pt or Au with oxygen or a halogen, the gap in r²SCAN was typically 30 to 50% narrower than HSE06's, which may itself be too wide."], "caution": "The crystal's structure or ground state is in some doubt; see the notes after the results.", "structure": {"cell": {"a": 5.729, "c": 11.086}, "sites": [["Sr", "2a", 0, 0, 0], ["Au", "4d", 0, 0.5, 0.25], ["F", "16k", 0.164, 0.3244, 0.8726]], "relaxed_in": "r²SCAN", "starting_structure": "a calculated one, made by putting other elements into a structure from the Materials Project or the Crystallography Open Database and relaxing it with the learned potential PET-OMat"}, "values": {"powder_d_pm_per_V": 0.0, "largest_d_with_pump_and_harmonic_polarised_alike_pm_per_V": 0.0}, "ground_state": {"method": "r²SCAN", "program": "dft", "energy_above_hull_meV_per_atom": 7, "magnetic_order": "none"}, "notes_on_the_results": {"notes": ["The remaining notes are on the crystal's structure and ground state.", "The crystal lies 7 meV per atom above another structure of this formula, one built by analogy with a form of BaAu₂F₈, in space group I-4."]}}